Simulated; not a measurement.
{"formula": "Na2NiO2", "space_group": "Cmc2_1", "property": "Bader charges", "method": {"name": "r²SCAN+U (U = 2.4 eV on Ni), with Bader's analysis of the density", "program": "our DFT code", "known_error": "In our tests on over 100 crystals, our DFT code's and VASP's mean charges of an element differed by 0.01 e in the median, and by about 0.3 e at most, in perchlorates, where our DFT code's match a calculation with all the electrons."}, "notes": ["A Bader charge is not an oxidation state: in a salt it's usually smaller, and in an alloy it also counts how the atoms share the space.", "Our own script averages the atoms' charges, and gives any maximum of the density on a bond between two like atoms of a non-metal or metalloid to those atoms.", "The remaining notes are on the crystal's structure and ground state.", "In a compound of low-spin Fe, Co or Ni without moments, the gap in r²SCAN+U can be too wide as well as too narrow."], "values": {"mean_charges_e": {"Na": 0.85, "Ni": 0.86, "O": -1.28}, "mean_basin_volumes_Å3": {"Na": 8.2, "Ni": 13.1, "O": 14.3}}, "structure": {"cell": {"a": 2.811, "b": 10.034, "c": 8.233}, "sites": [["Na", "4a", 0, 0.1041, 0], ["Na", "4a", 0, 0.3501, 0.1781], ["Ni", "4a", 0, 0.3785, 0.8459], ["O", "4a", 0, 0.0199, 0.2578], ["O", "4a", 0, 0.2212, 0.4406]], "relaxed_in": "r²SCAN+U (U = 2.4 eV on Ni)", "starting_structure": "a measured one from the Crystallography Open Database"}, "ground_state": {"method": "r²SCAN+U", "program": "our DFT code", "energy_above_hull_meV_per_atom": 0, "magnetic_order": "none"}, "run_times": {"this_property": ["Our DFT code, r²SCAN+U single point with Bader charges (10 atoms, 432 k-points): 38 s on 4 vCPUs (AMD EPYC)."]}}